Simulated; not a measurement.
{"formula": "MnB4", "space_group": "Immm", "property": "core-level shift in X-ray photoemission", "of": {"line": "Mn 2p", "reference": "ferromagnetic MnP, in space group 62"}, "method": {"name": "r²SCAN without spin–orbit coupling, with a core electron lifted to the Fermi level on one atom in a supercell of 80 atoms, and the valence electrons relaxed (ΔSCF). Our own script subtracts the reference crystal's result", "program": "VASP 6.6.1", "known_error": "Our only tests on magnets were ten lines of Fe, Co, Ni, NiO, Co₃Sn₂S₂, CuBi₂O₄ and VN (to which r²SCAN gives moments), of which divalent Cu's lay 1.5 eV below the measured one, and the others from 0.7 below to 0.4 above, while in ionic oxides without moments most lines were about 1 eV too high."}, "notes": ["A positive shift is a higher binding energy than the reference's. The initial-state part is from the level's depth in the ground state, and the screening part is positive where the hole is screened less well than in the reference. Satellites, vibrations and surfaces are left out.", "The level's depth is from the crystal's own cell, and the screening part from two runs of the supercell with the same settings, with the hole and without. There the hole's atom is a species of its own, and the others may have softer PAW files.", "The reference was calculated at its measured structure.", "The remaining notes are on the crystal's structure and ground state.", "A real form can lie above another if it is made at high pressure or temperature. DFT can also misrank two forms, as r²SCAN puts rutile above anatase, and hcp Co above bcc.", "r²SCAN can give a metal moments that are too large, or that the real one lacks, and can choose the wrong order."], "caution": "Some of these results are doubtful; see the notes after them.", "structure": {"cell": {"a": 2.947, "b": 4.62, "c": 5.348}, "sites": [["Mn", "2a", 0, 0, 0], ["B", "8l", 0, 0.2029, 0.3408]], "relaxed_in": "r²SCAN", "starting_structure": "a calculated one from the Materials Project"}, "values": {"binding_energy_from_the_fermi_level_eV": 639.25, "binding_energy_shift_eV": 0.55, "initial_state_part_eV": 0.26, "screening_part_eV": 0.28, "counted_from": "the Fermi level", "reference_counted_from": "the Fermi level"}, "ground_state": {"method": "r²SCAN", "program": "our DFT code", "energy_above_hull_meV_per_atom": 12, "magnetic_order": "antiferromagnetic"}, "notes_on_the_results": {"notes": ["The spins were started in the crystal's antiferromagnetic order. The calculated moment on Mn, if it is real, would split the line into a multiplet. That is left out, since the level is averaged over both spins, so a spectrum's tallest peak may lie elsewhere. The hole changes its atom's valence moment from 0.8 to 0.4 μB. A real line then has satellites, and this is the energy of its best screened part.", "In the reference, the hole changes its atom's moment from 1.9 to 0.3 μB, which is part of the screening there.", "The remaining notes are on the crystal's structure and ground state.", "The crystal lies 12 meV per atom above another structure of this formula, one from the Materials Project in space group Pnnm."]}, "run_times": {"this_property": ["VASP, r²SCAN ground state with its core levels, 2 runs (spin-polarised): 2.9 min (10 atoms, 1,232 k-points) and 4.5 min (8 atoms, 896 k-points) on 16 vCPUs.", "VASP, r²SCAN ΔSCF core-level binding energy from a ground state and a core-hole run, 2 runs (spin-polarised): 24 min (80 atoms, 45 k-points) and 39 min (32 atoms, 4×4×4 k-mesh) on 16 vCPUs.", "Together these used 19 vCPU-hours.", "Its runs, timed or not, include those on its reference."]}}